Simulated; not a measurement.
{"series": "Ions by the loss of Cp from HfCp2(OH)ₙ, in the gas", "what_changes": "the number of OH ligands, n", "about": "These values are gathered from the members' own records, and the series may have further members that aren't given here. A pair of members is compared in the methods that have both. The methods disagree on it if two put it in opposite orders, each by more than any stated margin, and it's otherwise too close to tell if one is within that margin. Signs are counted likewise. A percentage is null where the mean size is within the margin. Agreement between methods doesn't show that they're right.", "quantities": [{"quantity": "the threshold at 0 K of dissociative attachment, with the electron on what is lost, in eV", "methods_and_checks": ["A threshold is the least energy that an electron has to bring for the parts at rest, with no barrier or resonance calculated, and a negative one means that the step gives out energy. Single points in PySCF, in a triple-zeta basis with diffuse functions (quadruple zeta for CCSD(T)), on ωB97X-D3(BJ) structures, with a shared spin–orbit shift and, unless the value is vertical, zero-point energy. A member may never have been made. Each ion has the lowest form that any start reached. Other isomers weren't searched for, and may lie lower. Thresholds of attachment aren't checked against measurements."], "members": [{"member": "e⁻ + HfCp2 → HfCp + Cp⁻", "note": "The singlet of HfCp2 lies too close to its triplet to be sure of its spin. In the reference determinant of B2GP-PLYP-D3(BJ), HfCp is a mixture of spins (⟨S²⟩ is 1.14, against 0.75 for a pure doublet), which makes B2GP-PLYP-D3(BJ) less sure.", "ωB97M-V": 2.73, "PBE0-D3(BJ)": 2.91, "r²SCAN-D4": 2.96, "B2GP-PLYP-D3(BJ)": 2.94}, {"member": "e⁻ + HfCp2(OH) → HfCp(OH) + Cp⁻", "note": "In ωB97M-V, HfCp(OH) is a mixture of spins (⟨S²⟩ is 0.31, against 0.00 for a pure singlet), and no energy is corrected for that.", "ωB97M-V": 2.54, "PBE0-D3(BJ)": 2.64, "r²SCAN-D4": 2.68, "B2GP-PLYP-D3(BJ)": 2.71}, {"member": "e⁻ + HfCp2(OH)2 → HfCp(OH)2 + Cp⁻", "ωB97M-V": 1.95, "PBE0-D3(BJ)": 1.84, "r²SCAN-D4": 1.82, "B2GP-PLYP-D3(BJ)": 2.0}], "agreement": {"margin": 0.05, "all methods": {"on_each_member's_sign": {"agree": 3, "disagree": 0}, "on_each_pair's_order": {"agree": 3, "disagree": 0}}, "PBE0-D3(BJ) against ωB97M-V": {"on_each_member's_sign": {"agree": 3, "disagree": 0}, "on_each_pair's_order": {"agree": 3, "disagree": 0}, "mean_difference": 0.0567, "mean_absolute_difference_as_percent_of_the_mean_size": 5.4, "mean_absolute_difference_in_changes_between_members_as_percent_of_their_mean_size": 37.2}, "r²SCAN-D4 against ωB97M-V": {"on_each_member's_sign": {"agree": 3, "disagree": 0}, "on_each_pair's_order": {"agree": 3, "disagree": 0}, "mean_difference": 0.08, "mean_absolute_difference_as_percent_of_the_mean_size": 6.9, "mean_absolute_difference_in_changes_between_members_as_percent_of_their_mean_size": 46.2}, "B2GP-PLYP-D3(BJ) against ωB97M-V": {"on_each_member's_sign": {"agree": 3, "disagree": 0}, "on_each_pair's_order": {"agree": 3, "disagree": 0}, "mean_difference": 0.143, "mean_absolute_difference_as_percent_of_the_mean_size": 6.0, "mean_absolute_difference_in_changes_between_members_as_percent_of_their_mean_size": 20.5}}}, {"quantity": "the threshold at 0 K of dissociative ionisation, in eV", "methods_and_checks": ["A threshold is the least energy that an electron has to bring for the parts at rest, with no barrier or resonance calculated, and a negative one means that the step gives out energy. Single points in PySCF, in a triple-zeta basis with diffuse functions (quadruple zeta for CCSD(T)), on ωB97X-D3(BJ) structures, with a shared spin–orbit shift and, unless the value is vertical, zero-point energy. A member may never have been made. Each ion has the lowest form that any start reached. Other isomers weren't searched for, and may lie lower. The check that follows covers only the members that are marked as within it. On 16 measured thresholds of dissociative ionisation (of halomethanes, three hydrides and three carbonyls), ωB97M-V is off by a mean of 0.25 eV (2.1%), which passes the limit of 3% that was set beforehand, as do its trends."], "members": [{"member": "e⁻ + HfCp2 → HfCp⁺ + Cp + 2 e⁻", "note": "The methods disagree on the spin of HfCp⁺: the triplet is lower in PBE0-D3(BJ) and r²SCAN-D4, by up to 0.08 eV. The relaxed HfCp⁺ is taken as the singlet in every method. The singlet of HfCp2 lies too close to its triplet to be sure of its spin. Its own record has more doubts.", "ωB97M-V": 10.48, "PBE0-D3(BJ)": 10.55, "r²SCAN-D4": 10.55, "B2GP-PLYP-D3(BJ)": 10.71}, {"member": "e⁻ + HfCp2(OH) → HfCp(OH)⁺ + Cp + 2 e⁻", "ωB97M-V": 10.43, "PBE0-D3(BJ)": 10.31, "r²SCAN-D4": 10.31, "B2GP-PLYP-D3(BJ)": 10.54}, {"member": "e⁻ + HfCp2(OH)2 → HfCp(OH)2⁺ + Cp + 2 e⁻", "ωB97M-V": 9.55, "PBE0-D3(BJ)": 9.44, "r²SCAN-D4": 9.46, "B2GP-PLYP-D3(BJ)": 9.67}], "agreement": {"margin": 0.05, "all methods": {"on_each_member's_sign": {"agree": 3, "disagree": 0}, "on_each_pair's_order": {"agree": 2, "disagree": 0, "too_close_to_tell": 1}}, "PBE0-D3(BJ) against ωB97M-V": {"on_each_member's_sign": {"agree": 3, "disagree": 0}, "on_each_pair's_order": {"agree": 2, "disagree": 0, "too_close_to_tell": 1}, "mean_difference": -0.0533, "mean_absolute_difference_as_percent_of_the_mean_size": 1.0, "mean_absolute_difference_in_changes_between_members_as_percent_of_their_mean_size": 20.4}, "r²SCAN-D4 against ωB97M-V": {"on_each_member's_sign": {"agree": 3, "disagree": 0}, "on_each_pair's_order": {"agree": 2, "disagree": 0, "too_close_to_tell": 1}, "mean_difference": -0.0467, "mean_absolute_difference_as_percent_of_the_mean_size": 0.9, "mean_absolute_difference_in_changes_between_members_as_percent_of_their_mean_size": 20.4}, "B2GP-PLYP-D3(BJ) against ωB97M-V": {"on_each_member's_sign": {"agree": 3, "disagree": 0}, "on_each_pair's_order": {"agree": 2, "disagree": 0, "too_close_to_tell": 1}, "mean_difference": 0.153, "mean_absolute_difference_as_percent_of_the_mean_size": 1.5, "mean_absolute_difference_in_changes_between_members_as_percent_of_their_mean_size": 12.9}}}, {"quantity": "the threshold at 0 K of dissociative attachment, with the electron on what remains, in eV", "methods_and_checks": ["A threshold is the least energy that an electron has to bring for the parts at rest, with no barrier or resonance calculated, and a negative one means that the step gives out energy. Single points in PySCF, in a triple-zeta basis with diffuse functions (quadruple zeta for CCSD(T)), on ωB97X-D3(BJ) structures, with a shared spin–orbit shift and, unless the value is vertical, zero-point energy. A member may never have been made. Each ion has the lowest form that any start reached. Other isomers weren't searched for, and may lie lower. Thresholds of attachment aren't checked against measurements."], "members": [{"member": "e⁻ + HfCp2 → HfCp⁻ + Cp", "note": "The singlet of HfCp2 lies too close to its triplet to be sure of its spin. In the reference determinant of B2GP-PLYP-D3(BJ), HfCp⁻ is a mixture of spins (⟨S²⟩ is 2.36, against 2.00 for a pure triplet), which makes B2GP-PLYP-D3(BJ) less sure.", "ωB97M-V": 4.28, "PBE0-D3(BJ)": 4.15, "r²SCAN-D4": 4.12, "B2GP-PLYP-D3(BJ)": 4.48}, {"member": "e⁻ + HfCp2(OH) → HfCp(OH)⁻ + Cp", "note": "In the reference determinant of B2GP-PLYP-D3(BJ), HfCp(OH)⁻ is a mixture of spins (⟨S²⟩ is 1.05, against 0.75 for a pure doublet), which makes B2GP-PLYP-D3(BJ) less sure.", "ωB97M-V": 4.14, "PBE0-D3(BJ)": 4.1, "r²SCAN-D4": 4.06, "B2GP-PLYP-D3(BJ)": 4.31}, {"member": "e⁻ + HfCp2(OH)2 → HfCp(OH)2⁻ + Cp", "ωB97M-V": 3.68, "PBE0-D3(BJ)": 3.5, "r²SCAN-D4": 3.45, "B2GP-PLYP-D3(BJ)": 3.67}], "agreement": {"margin": 0.05, "all methods": {"on_each_member's_sign": {"agree": 3, "disagree": 0}, "on_each_pair's_order": {"agree": 2, "disagree": 0, "too_close_to_tell": 1}}, "PBE0-D3(BJ) against ωB97M-V": {"on_each_member's_sign": {"agree": 3, "disagree": 0}, "on_each_pair's_order": {"agree": 2, "disagree": 0, "too_close_to_tell": 1}, "mean_difference": -0.117, "mean_absolute_difference_as_percent_of_the_mean_size": 2.9, "mean_absolute_difference_in_changes_between_members_as_percent_of_their_mean_size": 23.3}, "r²SCAN-D4 against ωB97M-V": {"on_each_member's_sign": {"agree": 3, "disagree": 0}, "on_each_pair's_order": {"agree": 3, "disagree": 0}, "mean_difference": -0.157, "mean_absolute_difference_as_percent_of_the_mean_size": 3.9, "mean_absolute_difference_in_changes_between_members_as_percent_of_their_mean_size": 25.0}, "B2GP-PLYP-D3(BJ) against ωB97M-V": {"on_each_member's_sign": {"agree": 3, "disagree": 0}, "on_each_pair's_order": {"agree": 3, "disagree": 0}, "mean_difference": 0.12, "mean_absolute_difference_as_percent_of_the_mean_size": 3.1, "mean_absolute_difference_in_changes_between_members_as_percent_of_their_mean_size": 35.0}}}]}